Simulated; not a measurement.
{"formula": "Y3Ir7B2", "space_group": "R-3m", "property": "relaxed structure and formation energy", "method": {"name": "r²SCAN", "program": "dft", "known_error": "On alloys and other crystals with few anions or none in our tests, it missed measured formation enthalpies by 0.05 eV per atom and volumes by 1.5% on average. Its competing phases and elements may have used any of our builds. Put on one zero, their energies agreed within 0.13 meV per atom in nine of ten, but about one magnetic run in fifty ended in another state."}, "notes": ["A learned potential took the relaxation's first steps, and DFT finished it. No distortion of lower symmetry was looked for, except any that an order of spins or orbitals brings, so the crystal may be unstable against one.", "The values with spin–orbit coupling rest on a further run, with no atom moved. All the others leave it out.", "The hull is built from a list of measured and predicted phases of these elements, in the same method. Most of those were relaxed by a learned potential and then loosely by DFT, which in a few left the potential's cell as it was.", "In our tests the cohesive energies of 22 transition metals missed by 0.4 eV per atom on average, and a compound carries its elements' errors in proportion.", "The states at the Fermi level are averaged over about 0.1 eV.", "A label such as Y1 counts that element's sites, in the structure's order.", "The formation energy is relative to hcp Y (ferromagnetic in r²SCAN, unlike the real metal; the moments lower that metal by about 40 meV per Y atom), fcc Ir and α-rhombohedral B.", "Our list of phases has no other structure of this formula, so none was compared."], "values": {"formation_energy_eV_per_atom": -0.798, "energy_above_hull_meV_per_atom": 32, "cohesive_energy_eV_per_atom": 7.02, "band_gap_eV": 0.0, "states_at_fermi_level_per_eV_per_atom": 0.85, "unenhanced_sommerfeld_coefficient_mJ_per_K2_per_mol_of_atoms": 1.99, "density_g_per_cm3": 14.41, "volume_Å3_per_atom": 15.69, "magnetic_order": "none", "formation_energy_with_spin_orbit_eV_per_atom": -0.8, "band_gap_with_spin_orbit_eV": 0.0, "states_at_fermi_level_with_spin_orbit_per_eV_per_atom": 0.81, "dimensions_of_bonding": 3, "is_polar": false, "nearest_neighbours_Å": {"Ir–B": 2.17, "Ir–Ir": 2.69, "Y–B": 3.11, "Y–Ir": 3.11}, "neighbours": {"Y1": "6 B at 3.11 Å, 12 Ir at 3.11 Å and 2 Y at 3.23 Å", "Y2": "12 Ir (3 at 3.12, 3 at 3.15 and 6 at 3.17 Å) and 4 Y (1 at 3.23 and 3 at 3.28 Å)", "Ir1": "6 Ir at 2.69 Å and 6 Y at 3.15 Å [icosahedron]", "Ir2": "2 B at 2.17 and 2.23 Å (90° apart), 6 Ir (3 at 2.69, 2 at 2.70 and 1 at 3.11 Å) and 5 Y (2 at 3.11, 1 at 3.12 and 2 at 3.17 Å)", "B": "6 Ir (3 at 2.17 and 3 at 2.23 Å) and 3 Y at 3.11 Å"}, "lowest_mixture_of_other_formulas": [{"formula": "Y2Ir5B2", "space_group": "R-3m", "share_of_atoms": 0.75, "formation_energy_eV_per_atom": -0.815, "structure_is_by_analogy": true}, {"formula": "YIr2", "space_group": "Fd-3m", "share_of_atoms": 0.25, "formation_energy_eV_per_atom": -0.872, "structure_is_from": "the Materials Project"}], "energy_above_that_mixture_meV_per_atom": 32}, "structure": {"cell": {"a": 5.386, "c": 22.487}, "sites": [["Y", "3a", 0, 0, 0], ["Y", "6c", 0, 0, 0.1436], ["Ir", "3b", 0, 0, 0.5], ["Ir", "18h", 0.1665, 0.8335, 0.4026], ["B", "6c", 0, 0, 0.3352]], "relaxed_in": "r²SCAN", "before_relaxation": {"source": "a calculated one from the Alexandria database", "space_group": "R-3m", "cell": {"a": 5.422, "c": 22.655}, "sites": [["Y", "3a", 0, 0, 0], ["Y", "6c", 0, 0, 0.1436], ["Ir", "3b", 0, 0, 0.5], ["Ir", "18h", 0.1666, 0.8334, 0.4027], ["B", "6c", 0, 0, 0.335]]}}, "notes_on_the_results": {"notes": ["The relaxed crystal is itself among the listed phases, one from Alexandria.", "No lower state came from starting with parallel or opposed spins."]}, "run_times": {"relaxation_and_ground_state": ["The learned potential PET-MAD, first guess at the structure, which DFT may not use (12 atoms): 16 s on 4 vCPUs (AMD EPYC).", "r²SCAN single point, 17 runs: from 6 s (12 atoms, 200 k-points, light settings) to 1.7 min (24 atoms, 100 k-points, spin-polarised, light settings) on 4 vCPUs, summing to 7.9 min.", "r²SCAN relaxation (12 atoms, 196 k-points, 5 steps): 12 s on 4 vCPUs (AMD EPYC 9R45).", "r²SCAN single point with band energies (12 atoms, 256 k-points, bands at 150 k-points): 37 s on 4 vCPUs (Intel Xeon Platinum 8375C).", "r²SCAN single point with density of states (12 atoms, 108 k-points, 864-point k-mesh for the density of states): 10 s on 4 vCPUs (AMD EPYC 9R45).", "r²SCAN+SOC single point with density of states (12 atoms, 108 k-points, 864-point k-mesh for the density of states): 52 s on 4 vCPUs (Intel Xeon Platinum 8488C).", "Together these used 40 vCPU-minutes."]}}